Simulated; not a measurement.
{"formula": "B6H10", "space_group": "Cmc2_1", "property": "Bader charges", "method": {"name": "r²SCAN+rVV10, with Bader's analysis of the density", "program": "our DFT code", "known_error": "In our tests on over 100 crystals, our DFT code's and VASP's mean charges of an element differed by 0.01 e in the median, and by about 0.3 e at most, in perchlorates, where our DFT code's match a calculation with all the electrons."}, "notes": ["Sites are numbered by element in the order of the structure's list, and are given only where an element's atoms differ by 0.05 e or more.", "A Bader charge is not an oxidation state: in a salt it's usually smaller, and in an alloy it also counts how the atoms share the space.", "Our own script averages the atoms' charges, and gives any maximum of the density on a bond between two like atoms of a non-metal or metalloid to those atoms.", "The remaining notes are on the crystal's structure and ground state.", "A real form can lie above another if it is made at high pressure or temperature. DFT can also misrank two forms, as r²SCAN puts rutile above anatase, and hcp Co above bcc.", "In a crystal of molecules, the gap in r²SCAN+rVV10 was typically 35 to 45% narrower than by G₀W₀ in our tests."], "values": {"mean_charges_e": {"B": 1.03, "H": -0.62}, "charges_of_unlike_sites_e": {"B1": 1.25, "B2": 0.73, "B3": 0.95, "B4": 1.15, "H1": -0.58, "H2": -0.6, "H3": -0.62, "H4": -0.6, "H5": -0.66, "H6": -0.62}, "mean_basin_volumes_Å3": {"B": 6.3, "H": 10.1}}, "structure": {"cell": {"a": 7.489, "b": 9.012, "c": 8.327}, "sites": [["B", "4a", 0, 0.1931, 0], ["B", "4a", 0, 0.2526, 0.1992], ["B", "8b", 0.1094, 0.4302, 0.2022], ["B", "8b", 0.188, 0.2892, 0.0803], ["H", "4a", 0, 0.0699, 0.9506], ["H", "4a", 0, 0.1671, 0.3076], ["H", "8b", 0.1267, 0.2663, 0.9272], ["H", "8b", 0.1653, 0.2601, 0.5777], ["H", "8b", 0.1795, 0.4357, 0.0558], ["H", "8b", 0.2153, 0.4769, 0.2954]], "relaxed_in": "r²SCAN+rVV10", "starting_structure": "a calculated one from the Materials Project"}, "ground_state": {"method": "r²SCAN+rVV10", "program": "our DFT code", "energy_above_hull_meV_per_atom": 47, "magnetic_order": "none"}, "notes_on_the_results": {"notes": ["The remaining notes are on the crystal's structure and ground state.", "Another structure of this formula, one from the Materials Project in space group P2_1/c, made of separate B₉H₁₅ molecules, lies 29 meV per atom below the crystal."]}, "run_times": {"this_property": ["Our DFT code, r²SCAN+rVV10 single point with Bader charges (32 atoms, 144 k-points): 17 s on 16 vCPUs (AMD EPYC)."]}}